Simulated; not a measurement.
{"formula": "Cs3Ce2US6", "space_group": "C2/m", "property": "band gap", "method": {"name": "HSE06, without phonons or spin–orbit coupling", "program": "dft", "known_error": "We have no test on such magnets, and in our tests on four magnetic dioxides of actinides HSE06 missed the measured gap by 0.3 eV on average."}, "notes": ["The least direct gap is taken within one spin.", "HSE06's band edges were sought on its k-mesh, at points where the ground state's bands lie at or near their edges, and where its own levels pointed to a narrower gap. So a place that symmetry doesn't fix is usually taken from those bands, and is only rough.", "HSE06 with spin–orbit coupling isn't set up here for magnets.", "Spin–orbit coupling, which is left out, splits a partly filled f shell, and may change this gap markedly.", "Coordinates of k are in the reciprocal axes of the conventional cell.", "The remaining notes are on the crystal's structure and ground state.", "r²SCAN leaves the 4f electron of trivalent Ce at the Fermi level, which can make an insulator a metal. A partly filled 4f shell has several states in r²SCAN, and a calculation can end in one that is up to 0.1 eV per atom above the lowest.", "A partly filled 5f shell has several states in r²SCAN, and a calculation can end in one that is up to 0.1 eV per atom above the lowest, with another gap and another ranking of the magnetic orders.", "The ground state's moments on uranium are the spins alone, without the orbital moments that spin–orbit coupling brings. The real moments on uranium, and their order, may be quite different, or they may vanish.", "r²SCAN puts the filled 5f levels of uranium too high and the empty ones too low, so the real gap may be much wider than r²SCAN's.", "r²SCAN+rVV10 can choose the wrong magnetic order, or give one to a crystal that really has none."], "caution": "The crystal's structure or ground state is in some doubt; see the notes after the results.", "values": {"band_gap_eV": 0.85, "gap_type": "indirect, but nearly direct", "valence_top_at": "near k = (0.36, 1, −0.37)", "conduction_bottom_at": "zone-boundary point k = (0, 1, 0)", "least_direct_gap_eV": 0.88, "least_direct_gap_at": "zone-boundary point k = (0, 1, 0)", "band_gap_with_spin_orbit_eV": null}, "structure": {"cell": {"a": 7.34, "b": 12.716, "c": 8.393, "beta": 106.95}, "sites": [["Cs", "2a", 0, 0, 0], ["Cs", "4g", 0, 0.332, 0], ["Ce", "4h", 0, 0.1666, 0.5], ["U", "2d", 0, 0.5, 0.5], ["S", "4i", 0.2332, 0, 0.6876], ["S", "8j", 0.227, 0.3353, 0.6869]], "relaxed_in": "r²SCAN+rVV10", "starting_structure": "a calculated one from the Alexandria database"}, "ground_state": {"method": "r²SCAN+rVV10", "program": "dft", "energy_above_hull_meV_per_atom": 2, "band_gap_eV": null, "band_gap_with_spin_orbit_eV": null, "magnetic_order": "ferromagnetic", "kind_of_order_is_decided_in_this_method": false}, "notes_on_the_results": {"notes": ["Both edges belong to the majority spin.", "The remaining notes are on the crystal's structure and ground state.", "The magnetic order is undecided, since the lowest states are too close to rank with confidence."]}, "run_times": {"this_property": ["HSE06 single point with band energies, with its SCF unconverged, 2 runs (12 atoms, 3×3×3 k-mesh, bands at 6 k-points, spin-polarised): 1.7 to 3.5 min each on 16 vCPUs (Intel Xeon).", "PBEsol+U single point, 2 runs (12 atoms, 8 k-points, spin-polarised): 33 s to 4.2 min each on 4 vCPUs (Intel Xeon).", "PBEsol+U search for the lowest filling of the orbitals (12 atoms, 8 k-points, spin-polarised, light settings): 3.9 min on 4 vCPUs (Intel Xeon).", "HSE06 single point with band energies, 2 runs (12 atoms, 3×3×3 k-mesh, spin-polarised): 8.6 min (bands at 8 k-points) and 9.3 min (bands at 6 k-points) on 16 vCPUs (Intel Xeon).", "Together these used 6.7 vCPU-hours."]}}